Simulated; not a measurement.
{"formula": "ZrCoIrGa", "space_group": "F-43m", "property": "magnetic ground state among collinear orders", "method": {"name": "r²SCAN", "program": "dft", "known_error": "On metals of V to Ni other than oxides and halides in our tests, it told rightly whether a magnet has a net moment or is an antiferromagnet in 82 of 96, made strong magnets' net moments 14% too large on average, and gave moments to 13 of 22 that have no magnetic order. Its competing phases and elements may have used any of our builds. Put on one zero, their energies agreed within 0.13 meV per atom in nine of ten, but about one magnetic run in fifty ended in another state."}, "notes": ["The moments are spins alone, and a site's is that within a sphere whose radius is about 0.4 of its atom's shortest bond.", "The values with spin–orbit coupling rest on a further run, with no atom moved and the spins started along c. All the others leave it out.", "r²SCAN puts the magnetic metals Cr, Fe and Co too low in energy beside many of their compounds, so one that has been made can seem unstable, most of all where that element is among its competing phases.", "Plain r²SCAN's moments in the antiferromagnetic metals that we tested were about right where the measured ones are large, but 1 to 2 μB too high where those are about 2 μB or less. Plain r²SCAN also gives moments, small or large, to many metals that have no magnetic order."], "caution": "Some of these results are doubtful; see the notes after them.", "structure": {"cell": {"a": 6.229}, "sites": [["Zr", "4a", 0, 0, 0], ["Co", "4c", 0.25, 0.25, 0.25], ["Ir", "4d", 0.75, 0.75, 0.75], ["Ga", "4b", 0.5, 0.5, 0.5]], "relaxed_in": "r²SCAN", "starting_structure": "a calculated one from the Open Quantum Materials Database"}, "values": {"magnetic_order": "antiferromagnetic", "kind_of_order_is_decided_in_this_method": true, "net_moment_μB_per_formula_unit": 0.0, "site_moments_μB": {"Co": [1.51, -1.51], "Ir": [0.1, -0.1]}, "with_spin_orbit": {"sizes_of_spin_moments_μB": {"Co": 1.52}}, "without_it_on_the_same_k_points": {"sizes_of_spin_moments_μB": {"Co": 1.52}}, "list_of_orders": [{"order": "the ground state's order (spins opposed in 2/3 of the Co–Co pairs at 4.40 Å and none at 6.23 Å)", "energy_meV_per_magnetic_atom": -42}, {"order": "parallel spins", "energy_meV_per_magnetic_atom": 0}, {"order": "spins opposed in 2/3 of the Co–Co pairs at 4.40 Å and 1/3 at 6.23 Å", "energy_meV_per_magnetic_atom": 27}, {"order": "spins opposed in half of the Co–Co pairs at 4.40 Å and all at 6.23 Å", "energy_meV_per_magnetic_atom": 216}]}, "ground_state": {"method": "r²SCAN", "program": "dft", "energy_above_hull_meV_per_atom": 35}, "notes_on_the_results": {"notes": ["By their coarse meshes of k-points, the list's energies can be several meV off.", "Spins are opposed in 2/3 of the Co–Co pairs at 4.40 Å and in none at 6.23 Å. The spins form alternating (100) layers, 3.1 Å apart.", "This is the lowest state found from five collinear starts. The list's distances and energies, per Co, are from rougher runs with fewer k-points, on the structure relaxed from parallel spins. With the full k-points, and relaxed only where that promised a gain, this state lies 43 meV per Co below parallel spins. Relaxing this order promised next to no gain, so its structure is the one to which the parallel start relaxed. The list leaves out the state without moments, which lies at +468."]}}